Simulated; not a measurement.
{"formula": "Ba3Au", "space_group": "Pnma", "property": "Mössbauer parameters", "of": {"nucleus": "197Au"}, "method": {"name": "r²SCAN", "program": "dft", "known_error": "Those of linear gold(I) were 11 to 38% too small, and those of square-planar gold(III) up to 1.9 mm/s off, most of all where the measured one is near zero. These runs use the DFT code's usual PAW data, as the ground state did."}, "notes": ["The hyperfine field rests on the calculated magnetic order, leaves out its orbital and dipolar parts, which can be as large, and isn't given as a value. It has hardly been tested at this nucleus, and may be several times off.", "Spin–orbit coupling is left out, which can move the gradients at and beside Au. In our tests it moved some heavy elements' by next to nothing, and Bi's in Bi₂Se₃ by over half.", "The line was fitted to shifts from −1.47 to +2.45 mm/s, so one outside that range may be further off.", "The remaining notes are on the crystal's structure and ground state.", "r²SCAN can give a metal moments that are too large, or that the real one lacks, and can choose the wrong order."], "structure": {"cell": {"a": 8.429, "b": 11.959, "c": 7.693}, "sites": [["Ba", "4c", 0.0352, 0.25, 0.1626], ["Ba", "8d", 0.1573, 0.0746, 0.6881], ["Au", "4c", 0.3712, 0.25, 0.9369]], "relaxed_in": "r²SCAN", "starting_structure": "a calculated one from the Alexandria database"}, "values": {"sites": {"Au": {"isomer_shift_mm_per_s": null, "quadrupole_splitting_mm_per_s": 2.14, "Vzz_1e21_V_per_m2": 20.1, "asymmetry": 0.2, "Vzz_axis": "along a", "contact_hyperfine_field_T": null}}}, "ground_state": {"method": "r²SCAN", "program": "dft", "energy_above_hull_meV_per_atom": 8, "magnetic_order": "ferromagnetic", "kind_of_order_is_decided_in_this_method": false}, "notes_on_the_results": {"notes": ["The parameters are for atoms at rest. Velocities are for the γ ray of 77.3 keV. The splitting has the sign of eQVzz, for the ground level's tabulated quadrupole moment Q of +547 mb (Stone, IAEA, INDC(NDS)-0833, 2021).", "At Au the isomer shift comes out as +7.36 mm/s.", "At Au the calculation gives a contact hyperfine field of −60.4 T, counted as positive along the crystal's net spin moment.", "By Löwdin's projections in the DFT code, Au's d orbitals hold 9.70 electrons, and dxy + dx²−y² − (dxz + dyz)/2 − dz² is +0.01, with z along the axis of Vzz. These counts move charge from anions to cations, so they compare only between sites with like neighbours, and to about 0.03 electron. A positive imbalance makes Vzz more positive, but uneven p orbitals, which aren't counted, often outweigh it.", "The isomer shift is against a source in Pt, from the density at the nucleus by a straight line that is fitted to the measured shifts of 12 sites. It misses those by nearly a fifth of their range, so the shift isn't given as a value.", "The remaining notes are on the crystal's structure and ground state.", "The crystal lies 8 meV per atom above another structure of this formula, one from our own calculations in space group P6_322."]}, "run_times": {"this_property": ["r²SCAN single point with electric field gradients (16 atoms, 240 k-points, spin-polarised): 2.0 min on 16 vCPUs (Intel Xeon).", "r²SCAN single point with electric field gradients on a coarser k-mesh as a check (16 atoms, 120 k-points, spin-polarised): 1.7 min on 16 vCPUs (Intel Xeon).", "r²SCAN single point (16 atoms, 120 k-points, spin-polarised): 14 min on 16 vCPUs (AMD EPYC).", "Together these used 4.6 vCPU-hours."]}}